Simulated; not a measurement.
{"formula": "La2CuCoO6", "space_group": "P2_1/c", "property": "relaxed structure and formation energy", "method": {"name": "r²SCAN+U (U = 3 eV on Cu and 2.3 eV on Co)", "program": "dft", "known_error": "On oxides, oxysalts and halides of mono- and divalent Cu in our tests, each left out of the fit of its elements' energies, it missed measured formation enthalpies by 0.02 eV per atom on average. Its competing phases and elements may have used any of our builds. Put on one zero, their energies agreed within 0.13 meV per atom in nine of ten, but about one magnetic run in fifty ended in another state."}, "notes": ["A learned potential took the relaxation's first steps, and DFT finished it. No distortion of lower symmetry was looked for, except any that an order of spins or orbitals brings, so the crystal may be unstable against one.", "The hull is built from a list of measured and predicted phases of these elements, in the same method. Most of those were relaxed by a learned potential and then loosely by DFT, which in a few left the potential's cell as it was.", "The energies of the metals with a U, and of O₂, F₂ and Cl₂, each have a shift that is fitted to measured formation enthalpies.", "A label such as O1 counts that element's sites, in the structure's order.", "The formation energy is relative to double hcp La, Cu's fitted energy, Co's fitted energy and O₂'s fitted energy.", "In our tests on ten oxides and oxychlorides of divalent Cu, the gap in r²SCAN with a U missed measured ones by 0.4 eV on average, and was from 1.0 too narrow to 0.4 too wide.", "r²SCAN+U can choose the wrong magnetic order, or give one to a crystal that really has none.", "Where Cu is beyond divalent, the gap and the moments can be false: r²SCAN with a U gave both to LaCuO₃, whose films are paramagnetic metals (Wang et al., arXiv:2504.07369, 2025)."], "caution": "Some of these results are doubtful; see the notes after them.", "structure": {"cell": {"a": 5.531, "b": 5.467, "c": 9.547, "beta": 125.83}, "sites": [["La", "4e", 0.2537, 0.0233, 0.7489], ["Cu", "2a", 0, 0, 0], ["Co", "2d", 0.5, 0, 0.5], ["O", "4e", 0.1855, 0.0036, 0.2517], ["O", "4e", 0.2623, 0.7262, 0.0361], ["O", "4e", 0.3124, 0.2304, 0.0368]], "relaxed_in": "r²SCAN+U (U = 3 eV on Cu and 2.3 eV on Co)", "before_relaxation": {"source": "a calculated one from the Alexandria database", "space_group": "P2_1/c", "cell": {"a": 5.523, "b": 5.499, "c": 9.523, "beta": 125.26}, "sites": [["La", "4e", 0.2565, 0.0315, 0.7505], ["Cu", "2a", 0, 0, 0], ["Co", "2d", 0.5, 0, 0.5], ["O", "4e", 0.1873, 0.0094, 0.257], ["O", "4e", 0.2645, 0.715, 0.0373], ["O", "4e", 0.3235, 0.2265, 0.0374]]}}, "values": {"formation_energy_eV_per_atom": -2.411, "energy_above_hull_meV_per_atom": 4, "band_gap_eV": 0.58, "gap_is_direct": false, "least_direct_gap_eV": 0.94, "density_g_per_cm3": 7.04, "volume_Å3_per_atom": 11.7, "magnetic_order": "ferrimagnetic", "kind_of_order_is_decided_in_this_method": false, "net_moment_μB_per_formula_unit": 2.0, "dimensions_of_bonding": 3, "is_polar": false, "nearest_neighbours_Å": {"Co–O": 1.95, "Cu–O": 1.97, "La–O": 2.43}, "neighbours": {"La": "9 O at 2.43 to 2.91 Å [3 more O at 3.11 to 3.16 Å]", "Cu": "6 O (2 at 1.97, 2 at 1.98 and 2 at 2.00 Å) [CuO₆ octahedron]", "Co": "6 O (4 at 1.95 and 2 at 1.98 Å) [CoO₆ octahedron]", "O1": "1 Co at 1.95 Å, 1 Cu at 1.98 Å (Co–O–Cu 159°) and 3 La (1 at 2.43, 1 at 2.62 and 1 at 2.91 Å)", "O2": "1 Cu at 1.97 Å, 1 Co at 1.98 Å (Cu–O–Co 160°) and 3 La (1 at 2.47, 1 at 2.61 and 1 at 2.77 Å)", "O3": "1 Co at 1.95 Å, 1 Cu at 2.00 Å (Co–O–Cu 161°) and 3 La (1 at 2.47, 1 at 2.60 and 1 at 2.81 Å)"}, "shortest_distances_of_other_pairs_Å": {"La–Cu": 3.24, "La–Co": 3.25, "La–La": 3.85, "Cu–Co": 3.87}, "lowest_mixture_of_other_formulas": [{"formula": "LaCoO3", "space_group": "R-3c", "share_of_atoms": 0.5, "formation_energy_eV_per_atom": -2.546, "structure_is_from": "the Materials Project"}, {"formula": "LaCu2O4", "space_group": "C2/c", "share_of_atoms": 0.35, "formation_energy_eV_per_atom": -1.874, "structure_is_from": "the Materials Project"}, {"formula": "La2O2(O2)", "space_group": "C2/m", "share_of_atoms": 0.15, "formation_energy_eV_per_atom": -3.24, "structure_is_by_analogy": true}], "energy_above_that_mixture_meV_per_atom": 4}, "notes_on_the_results": {"notes": ["A state with lower spins lies too close for these few starts to rule it out, so the kind of order isn't decided.", "The relaxed crystal is itself among the listed phases, one from Alexandria.", "Occupations of the d shells' natural orbitals, out of 1 for each spin, with U = 2.3 eV on Co and 3 eV on Cu: Cu, majority 1.00 × 2, 0.99, 0.98 × 2 and minority 1.00 × 3, 0.60, 0.59; Co, majority 1.00 × 3, 0.95 × 2 and minority 0.99, 0.40, 0.35, 0.14, 0.13.", "The electrons with a U may settle in several states, and this is the lowest that a search found in this cell.", "The band gap is indirect, from the zone-boundary point k = (0.5, 0, −1) to Γ. Both edges of the gap belong to the majority spin. The least direct gap within one spin lies at the zone-boundary point k = (0.5, 0, −1). Here k is in the reciprocal axes of the conventional cell.", "In r²SCAN+U, a start with all its Co switched from high to low spin relaxes to about 91 meV per switched Co above the ground state. A start with 1 of a cell's 2 Co atoms switched from high to low spin relaxes to about 64 meV per switched Co above the ground state. Any remaining spins were started in one order, so each figure includes whatever that costs against their best order. The balance between spin states depends strongly on the U, so the real crystal may be in another.", "Its competing phases had fewer starts in their searches, so one with Co may have a lower state too, which would raise the energy above the hull."]}, "run_times": {"relaxation_and_ground_state": ["The learned potential PET-OMat, first guess at the structure, which DFT may not use (20 atoms): 10 s on 4 vCPUs (Intel Xeon).", "r²SCAN+U single point, 5 runs (20 atoms): from 18 s (90 k-points, light settings) to 39 s (36 k-points, spin-polarised) on 4 vCPUs (AMD EPYC), summing to 2.5 min.", "r²SCAN+U single point, 29 runs (spin-polarised): from 6 s (20 atoms, 24 k-points, light settings) to 6.7 min (40 atoms, 100 k-points) on 16 vCPUs, summing to 31 min.", "r²SCAN+U search for the lowest filling of the orbitals (20 atoms, 12 k-points, spin-polarised, light settings): 5.2 min on 4 vCPUs (AMD EPYC).", "r²SCAN+U search for the lowest filling of the orbitals (20 atoms, 12 k-points, spin-polarised, light settings): 19 s on 16 vCPUs (Intel Xeon).", "r²SCAN+U relaxation, 12 runs (spin-polarised): from 27 s (20 atoms, 90 k-points, 2 steps) to 11 min (40 atoms, 50 k-points, 6 steps) on 16 vCPUs, summing to 26 min.", "r²SCAN+U relaxation (20 atoms, 90 k-points, spin-polarised, 6 steps): 2.3 min on 4 vCPUs (Intel Xeon).", "r²SCAN+U single point (20 atoms, 36 k-points, spin-polarised): 94 s on 4 vCPUs (AMD EPYC).", "r²SCAN+U single point with band energies, 3 runs (20 atoms, 160 k-points, spin-polarised): from 35 s (bands at 50 k-points) to 92 s (bands at 180 k-points) on 16 vCPUs (Intel Xeon), summing to 3.1 min.", "Together these used 17 vCPU-hours."]}}